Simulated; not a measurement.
{"formula": "SnGeO3", "space_group": "R-3", "property": "electronic permittivity and Born charges", "method": {"name": "HSE06 perturbation theory, with the ions held, on the structure from r²SCAN+rVV10", "program": "dft", "known_error": "In our tests of HSE06 on 19 crystals without moments, the electronic permittivity was typically 2% from the measured one, and at worst 35% too low."}, "notes": ["The indices and the reflectance, at normal incidence, hold well below the gap and above the vibrations, and the polarisability is by Clausius and Mossotti's relation. A single permittivity is a mean over directions, and the single index and the reflectance follow from the mean electronic permittivity. The principal indices are listed lowest first, and the birefringence is their spread.", "Tensors have x along a and y in the plane of a and b, and a Born tensor is that of the atom at its site's listed position, with a row for each direction of the field.", "The structure's stability wasn't tested in HSE06.", "The values leave out spin–orbit coupling.", "The remaining notes are on the crystal's structure and ground state.", "The gap in r²SCAN+rVV10 is typically 20 to 30% too narrow, by our tests."], "caution": "The crystal's structure or ground state is in some doubt; see the notes after the results.", "structure": {"cell": {"a": 4.924, "c": 20.861}, "sites": [["Sn", "6c", 0, 0, 0.1055], ["Ge", "6c", 0, 0, 0.3332], ["O", "18f", 0.0005, 0.3638, 0.0499]], "relaxed_in": "r²SCAN+rVV10", "starting_structure": "a calculated one from the Open Quantum Materials Database"}, "values": {"electronic_permittivity": 4.26, "refractive_index": 2.06, "principal_refractive_indices": [2.024, 2.083, 2.083], "birefringence": 0.059, "reflectance_below_the_gap": 0.12, "electronic_polarisability_Å3_per_formula_unit": 9.07, "electronic_permittivity_tensor": [[4.34, 0, 0], [0, 4.34, 0], [0, 0, 4.09]], "born_charges_e": [{"site": "Sn", "mean": 2.8, "tensor": [[2.65, 0.02, 0], [-0.02, 2.65, 0], [0, 0, 3.08]]}, {"site": "Ge", "mean": 4.1, "tensor": [[4.38, 0.05, 0], [-0.05, 4.38, 0], [0, 0, 3.53]]}, {"site": "O", "mean": -2.3, "tensor": [[-2.17, 0.29, -0.55], [0.33, -2.52, 1.17], [-0.46, 0.89, -2.2]]}]}, "ground_state": {"method": "r²SCAN+rVV10", "program": "dft", "energy_above_hull_meV_per_atom": 22, "magnetic_order": "none"}, "notes_on_the_results": {"notes": ["The remaining notes are on the crystal's structure and ground state.", "Only estimates put some other structures of this formula higher, so one may still be lower. They rest partly on a stored DFT result in the DFT code's r²SCAN, shifted by a fit to the scale of the DFT code's r²SCAN+rVV10, and partly on structures that a learned potential relaxed, and DFT didn't."]}, "run_times": {"this_property": ["HSE06 single point (10 atoms, 25 k-points): 7 s on 16 vCPUs (AMD EPYC).", "HSE06 DFPT permittivity and Born charges with their ground state, 2 runs (10 atoms): 3.9 min (25 k-points) and 7.8 min (81 k-points) on 16 vCPUs (AMD EPYC).", "Together these used 3.2 vCPU-hours."]}}